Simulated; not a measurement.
{"material": "amorphous Fe₄₆B₃₁Co₁₃Ti₁₀", "nominal_atomic_percent": {"B": 31.0, "Co": 13.0, "Fe": 46.0, "Ti": 10.0}, "how_its_cells_were_made": "The learned potential PET-OMat-S 1.0 cooled 4 melts of about 100 atoms (starting temperature 2600 to 3000 K) at 71 to 84 K/ps, with its pressure corrected to DFT's, to 45% of their starting temperature, and then to 300 K in a few ps. VASP, in r²SCAN at one k-point, with collinear spin from a ferromagnetic start, then relaxed each glass's atoms and volume at 0 K. So fast a quench leaves more disorder than a real glass has, and the composition may really crystallise or unmix.", "cell": "Number 1 of 4. One cell's values scatter about the glass's.", "atoms_in_the_cell": {"B": 31, "Co": 13, "Fe": 46, "Ti": 10}, "structure": {"method": "A learned potential's quench, relaxed in r²SCAN by VASP.", "cubic_cell_side_angstrom": 10.015, "positions_angstrom": {"B": [[7.28, 0.12, 6.82], [6.09, 6.49, 5.99], [9.89, 3.02, 9.47], [2.47, 8.27, 7.86], [8.72, 9.26, 1.87], [9.19, 9.04, 9.21], [4.09, 1.0, 8.69], [5.04, 7.95, 5.8], [5.21, 7.53, 2.79], [0.65, 1.28, 7.15], [6.75, 3.55, 4.67], [0.89, 6.92, 4.44], [1.56, 1.71, 3.48], [4.43, 1.61, 2.49], [3.62, 4.89, 5.64], [1.66, 0.07, 4.09], [9.63, 3.3, 5.3], [8.84, 4.14, 2.25], [6.61, 5.35, 4.77], [2.13, 8.69, 0.75], [7.73, 9.28, 8.36], [1.86, 4.98, 2.2], [2.03, 6.7, 2.99], [9.23, 5.35, 7.32], [6.55, 3.83, 0.37], [2.19, 5.63, 6.14], [7.03, 6.79, 0.51], [5.22, 7.26, 1.04], [3.82, 5.35, 8.97], [9.9, 6.09, 9.95], [9.32, 4.71, 8.95]], "Co": [[1.2, 7.38, 6.57], [8.95, 7.59, 0.82], [5.44, 5.54, 0.08], [8.39, 4.73, 4.09], [5.84, 1.69, 4.04], [3.4, 1.17, 4.34], [6.12, 8.02, 9.25], [4.87, 3.61, 1.5], [6.82, 8.29, 1.82], [7.0, 3.38, 2.5], [0.32, 8.86, 4.93], [2.47, 9.89, 9.22], [4.99, 9.65, 3.15]], "Fe": [[4.31, 9.17, 7.69], [6.44, 2.1, 6.31], [0.29, 5.16, 5.59], [2.87, 4.28, 0.34], [3.21, 4.14, 7.48], [8.71, 7.97, 3.42], [3.55, 7.36, 9.65], [4.68, 6.27, 4.44], [2.57, 0.28, 2.16], [9.7, 1.08, 8.92], [6.13, 0.71, 8.37], [2.31, 5.16, 4.14], [3.4, 7.98, 2.13], [6.2, 1.79, 0.78], [3.92, 5.72, 2.17], [0.48, 4.34, 0.82], [2.73, 3.09, 2.55], [3.6, 1.84, 0.55], [6.52, 5.74, 2.52], [8.74, 2.26, 1.16], [0.34, 9.76, 0.73], [8.3, 2.23, 4.12], [8.65, 1.67, 6.76], [1.59, 6.64, 0.94], [4.08, 1.78, 6.64], [9.82, 0.65, 2.95], [8.73, 7.11, 8.42], [7.28, 0.47, 2.72], [7.68, 0.03, 0.24], [5.49, 4.42, 6.31], [0.95, 8.42, 2.64], [7.93, 4.03, 6.35], [9.47, 9.31, 7.06], [6.72, 8.17, 6.98], [0.44, 3.44, 3.35], [9.96, 5.93, 2.78], [8.05, 9.83, 5.0], [0.07, 3.37, 7.43], [7.78, 2.89, 8.84], [6.46, 8.05, 4.33], [1.15, 1.99, 0.96], [5.35, 9.99, 5.64], [0.32, 1.26, 5.18], [2.2, 0.11, 6.46], [0.91, 7.98, 9.14], [8.1, 5.06, 0.6]], "Ti": [[8.56, 6.89, 5.68], [4.05, 6.61, 7.18], [4.75, 9.63, 0.55], [6.87, 5.51, 8.18], [5.02, 3.19, 8.75], [4.61, 3.71, 3.96], [2.12, 2.35, 8.57], [2.99, 8.27, 4.7], [1.44, 5.61, 8.33], [2.04, 3.13, 5.55]]}}, "density": {"method": "The volume that VASP's r²SCAN gave after the learned potential's quench.", "known_error": "Against 31 measured amorphous metals it was 3% high on average, and its root-mean-square error in a change was 9%.", "g_per_cm3": 6.86}}